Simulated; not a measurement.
{"formula": "Sc3ZnAl", "space_group": "Cmcm", "property": "magnetic ordering temperature, exchange couplings and magnons", "method": {"name": "r²SCAN linear response, with a classical Monte Carlo", "program": "The DFT code and UppASD 6.0.2"}, "notes": ["The spins are turned slightly, with all the electrons free to relax, and the energy is mapped on E = −Σ J e·e over pairs of unit vectors, so a positive J favours parallel spins.", "The Curie–Weiss temperature is much rougher than an ordering temperature, and can have the wrong sign where couplings compete.", "A coupling's neighbours are the number of such pairs that an atom of its first site has, on average.", "An element's sites are numbered as they come in the structure.", "The remaining notes are on the crystal's structure and ground state.", "r²SCAN can give a metal moments that are too large, or that the real one lacks, and can choose the wrong order."], "caution": "Some of these results are doubtful; see the notes after them.", "structure": {"cell": {"a": 4.777, "b": 17.759, "c": 4.776}, "sites": [["Sc", "4c", 0, 0.0597, 0.25], ["Sc", "4c", 0, 0.2496, 0.25], ["Sc", "4c", 0, 0.4386, 0.25], ["Zn", "4c", 0, 0.6543, 0.25], ["Al", "4c", 0, 0.8452, 0.25]], "relaxed_in": "r²SCAN", "starting_structure": "a calculated one from the Alexandria database"}, "values": {"curie_temperature_K": 271, "mean_field_temperature_K": 453, "curie_weiss_temperature_K": 452, "model_keeps_the_order": true, "magnon_bandwidth_meV": 671, "spin_wave_stiffness_meV_Å2": 528, "exchange_stiffness_pJ_per_m": 2.7, "mean_spins_with_what_they_induce_μB": {"Sc1": 0.63, "Sc3": 0.65}, "chief_couplings": [{"pair": "Sc1–Sc1", "distance_Å": 3.19, "neighbours": 2, "J_meV": 26.2}, {"pair": "Sc1–Sc1", "distance_Å": 4.78, "neighbours": 4, "J_meV": -6.2}, {"pair": "Sc1–Sc3", "distance_Å": 3.21, "neighbours": 2, "J_meV": 25.0}, {"pair": "Sc1–Sc3", "distance_Å": 3.38, "neighbours": 4, "J_meV": 8.5}, {"pair": "Sc1–Sc3", "distance_Å": 6.73, "neighbours": 1, "J_meV": 3.6}, {"pair": "Sc3–Sc3", "distance_Å": 3.23, "neighbours": 2, "J_meV": 23.7}, {"pair": "Sc3–Sc3", "distance_Å": 4.78, "neighbours": 4, "J_meV": -5.6}]}, "ground_state": {"method": "r²SCAN", "program": "dft", "energy_above_hull_meV_per_atom": 41, "magnetic_order": "ferromagnetic"}, "notes_on_the_results": {"notes": ["In this calculation it is a metal.", "All of one atom's couplings add up to: Sc1 +121, Sc3 +113 meV. The model fades them out between 12 and 24 Å, and each sum is of the faded ones, though the chief couplings are given whole.", "In the model this order is stable against every small turn, so no spiral, canting or other order lies lower.", "Moments this small change their size as they turn, which the model leaves out, so the temperatures may be wrong by a factor of two or more.", "The magnons are from linear spin-wave theory without anisotropy. Their stiffness is the geometric mean of three principal values that run from 300 to 1300 meV Å². The higher magnons would be broadened by the electrons' spin flips. The model holds these small moments at a fixed size, so its magnons may be far off.", "The response is on a k-mesh of 540 points, with a smearing of 0.1 eV.", "A metal's distant couplings converge slowly. In our test on 142 metals of up to 16 atoms, by the force theorem, a k-mesh 1.5 times as fine, with the couplings faded out by 36 Å, changed the mean-field temperature by a median 1%. It changed those stiffnesses and magnon speeds that we would give as values by a median 3%, and one in ten by over 14%, and it reversed the order's stability against small turns in 9 of the metals."]}, "run_times": {"this_property": ["r²SCAN single point (10 atoms, 64 k-points, spin-polarised, light settings): 8 s on 4 vCPUs (AMD EPYC).", "r²SCAN single point with exchange couplings (10 atoms, 540 k-points, spin-polarised): 30 min on 16 vCPUs (Intel Xeon).", "UppASD, classical Heisenberg Monte Carlo temperature scan with the model's ground state and spin waves (4 spins and 2,280 couplings per cell, supercells of some thousands of spins): 3.4 min on 4 vCPUs (AMD EPYC).", "Together these used 8.3 vCPU-hours."]}}